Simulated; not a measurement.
{"formula": "Cs2NaFeCl6", "space_group": "Fm-3m", "property": "the optical frequencies, with the atoms that move in each", "method": {"name": "lattice dynamics at Γ, starting from the crystal as relaxed in rVV10", "program": "VASP 6.6.1", "run_in": "rVV10", "as_run": ["VASP calculated the vibrations at Γ from displacements in rVV10, for the relaxed crystal, in its magnetic order and averaged over that order's domains."], "in_general": "The harmonic frequencies at the zone centre of the primitive cell are calculated in the ground state's own method and magnetic order, for a metal or an insulator. They leave out the longitudinal shift, anharmonicity and the rest of the zone, so they can't show that a crystal is stable. Against 15 or more crystals' measurements, r²SCAN's and HSE06's highest frequency was typically 2 or 3% off, more if soft. Our DFT code gives the force constants, or VASP the forces on displaced atoms, from which our own scripts take them. The scripts impose the crystal's symmetry and the acoustic sum rule, and find the modes."}, "notes": ["VASP calculated the vibrations at Γ from displacements in rVV10, for the relaxed crystal, in its magnetic order and averaged over that order's domains."], "values": {"lowest_optical_vibration_at_Γ_in_cm⁻¹": 54, "highest_vibration_at_Γ_without_the_longitudinal_shift_in_cm⁻¹": 282}, "structure": {"cell": {"a": 10.307}, "sites": [["Cs", "8c", 0.25, 0.25, 0.25], ["Na", "4a", 0, 0, 0], ["Fe", "4b", 0.5, 0.5, 0.5], ["Cl", "24e", 0.2653, 0, 0]], "relaxed_in": "rVV10", "starting_structure": "a measured one from the Crystallography Open Database"}, "notes_on_the_results": {"notes": ["Optical vibrations at Γ in cm⁻¹, each with the element that has the largest share of its kinetic energy: 54 (×3, 100% Cl), 54 (×3, 98% Cs), 72 (×3, 51% Cs), 104 (×3, 100% Cl), 128 (×3, 52% Cl), 156 (×3, 98% Cl), 166 (×2, 100% Cl), 193 (×3, 55% Na), 239 (×3, 76% Cl), 282 (100% Cl). In a polar crystal these are the transverse frequencies.", "Each element's frequency in cm⁻¹, if one of its atoms moved in every primitive cell, all in step, with the other atoms held, as a root mean square over sites and directions: Cs 56, Na 166, Fe 173 and Cl 152. The root mean square of all the frequencies at Γ, with the three acoustic ones as zero, is 142 cm⁻¹."]}, "run_times": {"this_calculation": ["VASP, rVV10 forces in one displaced cell for Γ phonons, 24 runs (20 atoms, spin-polarised): from 7.0 min (72 k-points) to 50 min (256 k-points) on 16 vCPUs, summing to 8.2 h."]}}